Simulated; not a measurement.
{"formula": "TaV3Ru4", "space_group": "R-3m", "property": "electric field gradients and quadrupole couplings", "method": {"name": "r²SCAN", "program": "dft", "known_error": "In our tests on 74 crystals, none a known magnet or with a U, 83 quadrupole couplings lay typically 10% from the measured ones, but small ones can be far off, and in four salts with nearly degenerate d orbitals Fe's Mössbauer splittings were mostly 1.6 to 3 times too large."}, "notes": ["The gradients are for atoms at rest. Vzz is the tensor's principal value of largest size. A coupling is the size of eQVzz/h, for the isotope's tabulated quadrupole moment Q (Stone, IAEA, INDC(NDS)-0833, 2021). A site's number counts its element's sites in the structure's order.", "Spin–orbit coupling is left out, which can move the gradients at and beside Ta. In our tests it moved some heavy elements' by next to nothing, and Bi's in Bi₂Se₃ by over half.", "The gradients are those of the magnetic state, whose order, uneven filling of the orbitals or slight distortion can give a site a gradient or an asymmetry that the structure's symmetry forbids. Where it makes a site's atoms differ, the largest is given. An NQR line leaves out the hyperfine field of that order, which would split it.", "The remaining notes are on the crystal's structure and ground state.", "r²SCAN can give a metal moments that are too large, or that the real one lacks, and can choose the wrong order."], "caution": "Some of these results are doubtful; see the notes after them.", "values": {"sites": {"Ta": {"Vzz_1e21_V_per_m2": 0.85, "asymmetry": 0.0, "isotope": "181Ta", "quadrupole_coupling_size_MHz": 65.3, "highest_NQR_line_MHz": 14.0}, "V1": {"Vzz_1e21_V_per_m2": 0.73, "asymmetry": 0.0, "Vzz_axis": "along c (towards a neighbouring Ru)", "isotope": "51V", "quadrupole_coupling_size_MHz": 0.913, "highest_NQR_line_MHz": 0.196}, "V2": {"Vzz_1e21_V_per_m2": 0.97, "asymmetry": 0.0, "Vzz_axis": "along c (towards a neighbouring Ru)", "isotope": "51V", "quadrupole_coupling_size_MHz": 1.22, "highest_NQR_line_MHz": 0.261}, "Ru1": {"Vzz_1e21_V_per_m2": 2.98, "asymmetry": 0.0, "isotope": "101Ru", "quadrupole_coupling_size_MHz": 33.1, "highest_NQR_line_MHz": 9.93}, "Ru2": {"Vzz_1e21_V_per_m2": -1.01, "asymmetry": 0.0, "isotope": "101Ru", "quadrupole_coupling_size_MHz": 11.2, "highest_NQR_line_MHz": 3.36}}}, "structure": {"cell": {"a": 4.296, "c": 21.219}, "sites": [["Ta", "3a", 0, 0, 0], ["V", "3b", 0, 0, 0.5], ["V", "6c", 0, 0, 0.242], ["Ru", "6c", 0, 0, 0.1224], ["Ru", "6c", 0, 0, 0.3746]], "relaxed_in": "r²SCAN", "starting_structure": "a calculated one from the Alexandria database"}, "ground_state": {"method": "r²SCAN", "program": "dft", "energy_above_hull_meV_per_atom": 57, "magnetic_order": "ferromagnetic"}, "notes_on_the_results": {"notes": ["By Löwdin's projections, V1's d orbitals hold 3.80 electrons, and dxy + dx²−y² − (dxz + dyz)/2 − dz² is +0.07, with z along the axis of Vzz; V2's d orbitals hold 3.78 electrons, and dxy + dx²−y² − (dxz + dyz)/2 − dz² is +0.03, with z along the axis of Vzz. These counts move charge from anions to cations, so they compare only between sites with like neighbours, and to about 0.03 electron. A positive imbalance makes Vzz more positive, but uneven p orbitals, which aren't counted, often outweigh it.", "At Ta, Ru1 and Ru2, a coarser mesh of k-points may change the gradient by up to a quarter, or by 0.04 × 10²¹ V/m² where it is small."]}, "run_times": {"this_property": ["r²SCAN single point with electric field gradients, 2 runs (8 atoms, spin-polarised): 35 s (1,728 k-points) and 44 s (4,000 k-points) on 16 vCPUs (AMD EPYC).", "r²SCAN single point (8 atoms, 864 k-points, spin-polarised): 29 s on 16 vCPUs (AMD EPYC).", "Together these used 29 vCPU-minutes."]}}